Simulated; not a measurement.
{"material": "amorphous Si₉₅Sr₅ oxynitride with 93% N", "nominal_atomic_percent": {"N": 53.1, "O": 4.0, "Si": 40.75, "Sr": 2.14}, "how_its_cells_were_made": "The learned potential PET-MAD-S 1.6 cooled 6 melts of about 98 atoms (starting temperature 3500 to 4300 K) at 78 to 95 K/ps, with its pressure corrected to DFT's, to 45% of their starting temperature, and then to 300 K in a few ps. VASP, in r²SCAN+rVV10 without spin, then relaxed each glass's atoms and volume at 0 K. Springs kept the hot anions from pairing. So fast a quench leaves more disorder than a real glass has, and the composition may really crystallise or unmix.", "cell": "Number 1 of 6. One cell's values scatter about the glass's.", "atoms_in_the_cell": {"N": 52, "O": 4, "Si": 40, "Sr": 2}, "structure": {"method": "A learned potential's quench, last relaxed in r²SCAN+rVV10 by our DFT code.", "cubic_cell_side_angstrom": 10.323, "positions_angstrom": {"N": [[8.24, 8.65, 1.91], [4.71, 0.83, 8.25], [8.46, 3.47, 6.65], [3.22, 9.99, 2.82], [8.37, 5.65, 1.04], [5.24, 8.26, 2.16], [2.07, 6.0, 5.09], [0.98, 6.27, 0.73], [7.81, 0.89, 7.59], [0.21, 9.91, 3.4], [3.69, 3.43, 0.67], [7.56, 4.79, 4.47], [3.79, 8.31, 4.81], [7.67, 2.91, 0.91], [1.57, 7.96, 8.86], [1.1, 8.53, 5.98], [8.9, 7.89, 4.77], [3.9, 0.82, 0.64], [5.72, 4.59, 2.24], [8.4, 8.46, 7.35], [4.8, 5.74, 4.63], [4.2, 2.26, 3.21], [6.68, 9.38, 4.49], [0.07, 3.65, 1.49], [6.2, 0.72, 2.35], [2.85, 7.09, 2.77], [6.04, 4.83, 9.95], [10.08, 5.81, 3.18], [6.64, 7.42, 10.21], [1.71, 1.68, 1.88], [0.79, 3.56, 7.13], [9.45, 5.68, 8.25], [2.74, 4.63, 2.63], [6.14, 5.15, 6.92], [2.93, 9.49, 7.53], [6.14, 2.69, 5.33], [3.55, 6.92, 7.16], [5.94, 7.93, 6.33], [9.62, 2.49, 9.14], [2.05, 1.52, 6.83], [3.81, 6.25, 0.34], [4.31, 8.68, 9.73], [6.45, 0.46, 9.99], [6.65, 2.85, 8.43], [9.77, 5.58, 5.59], [8.95, 0.91, 1.31], [0.18, 0.14, 8.08], [9.34, 7.87, 9.91], [4.44, 0.54, 5.56], [7.16, 6.84, 3.38], [1.01, 3.42, 4.35], [0.8, 9.29, 1.08]], "O": [[4.14, 4.33, 8.54], [3.44, 3.2, 5.53], [9.32, 10.25, 5.72], [1.9, 2.1, 9.42]], "Si": [[9.67, 4.63, 6.93], [2.73, 2.0, 0.46], [2.54, 7.56, 5.77], [1.26, 9.23, 7.59], [7.01, 3.99, 5.85], [7.04, 4.5, 0.95], [5.13, 7.61, 0.5], [10.16, 9.05, 4.88], [6.35, 1.2, 8.44], [6.84, 8.46, 2.95], [3.25, 5.82, 3.91], [7.17, 1.17, 1.07], [8.89, 7.21, 8.41], [9.97, 5.35, 1.56], [3.52, 0.65, 7.01], [9.57, 9.72, 1.85], [8.28, 2.52, 8.03], [7.54, 8.34, 5.73], [9.34, 2.5, 0.57], [4.39, 4.72, 10.14], [4.26, 3.66, 2.28], [4.79, 0.02, 9.79], [5.1, 6.42, 6.31], [6.22, 5.48, 3.64], [4.64, 2.2, 4.92], [0.67, 7.93, 0.02], [0.63, 5.2, 4.53], [0.82, 1.93, 8.16], [8.06, 7.39, 0.68], [3.79, 8.43, 3.09], [3.32, 8.15, 8.47], [5.14, 9.26, 5.36], [4.51, 0.8, 2.28], [1.28, 3.16, 2.66], [1.62, 10.28, 2.35], [2.53, 6.09, 1.47], [9.0, 10.08, 7.36], [8.67, 6.2, 4.24], [1.85, 2.92, 5.87], [5.83, 4.3, 8.35]], "Sr": [[7.96, 1.48, 4.19], [1.77, 5.34, 8.58]]}}, "density": {"method": "The volume that VASP's r²SCAN+rVV10 gave after the learned potential's quench.", "known_error": "It was 4% from the measured density (root mean square) in 45 oxide glasses and dense films.", "g_per_cm3": 3.16}, "thermal_conductivity": {"method": "Calculated by the harmonic theory of Allen and Feldman, in r²SCAN+rVV10 without spin, by our plane-wave PAW DFT code. That relaxed the cell's atoms again at its volume, to 0.003 eV/Å, and found its force constants by perturbation theory, at 500 eV and Γ. They were interpolated to 4×4×4 wavevectors, with the long-ranged forces of the Born charges. A mode's diffusivity sums its couplings to the others by the heat flux, and we gave that sum's delta function a Gaussian's standard deviation of 1.8 meV, which is four spacings of the lower half of the modes. The modes have Bose–Einstein statistics, and the structure is frozen at every temperature. Anharmonicity, the long free paths of sound waves, any electrons' heat and a film's interfaces are left out.", "known_error": "It usually reads low, and it failed its check on films. For about 55 bulk oxide glasses at room temperature, it gave a median 0.8 of the measured value, and 0.65 to 1.1 for eight in ten. About a quarter of those were measured as diffusivities, which we multiplied by our own heat capacities. For 19 oxide and nitride films the median was 0.8 too, but that range was 0.5 to 1.6, and it predicted the changes between one laboratory's films no better than assuming none. In–Zn and In–Ga–Zn oxides read 0.45 to 0.75, and no oxide of Hf or Zr could be checked. Other temperatures are nearly unchecked, and the cold values can be much lower still, as Si₃N₄'s was at 100 K.", "cautions": ["Some of these results are doubtful; see the notes after them."], "at_300_k_w_per_m_k": 1.34, "along_x_y_and_z_at_300_k_w_per_m_k": [1.48, 1.31, 1.22], "by_temperature_w_per_m_k": {"100 K": 0.448, "150 K": 0.758, "200 K": 1.01, "250 K": 1.2, "300 K": 1.34, "400 K": 1.53, "500 K": 1.64, "600 K": 1.72}, "notes_on_the_results": {"cautions": ["In this cell, halving or doubling the Gaussian changes the value at 100 K by 12%."]}}, "dielectric_response": {"method": "Perturbation theory in r²SCAN+rVV10 by our DFT code, on a shifted 2×2×2 mesh, with the ions' part from the harmonic modes at Γ. One soft mode can dominate that part in a cell.", "known_error": "These weren't themselves checked against measurements. In 356 oxide cells both constants were a median 2% above those of a method in VASP, whose static constant erred by about 25% against measured oxides. That one was 1.6 to 1.8 times too high for five of nine films with much La or Zr, and only 0.4 to 0.6 of the four highest measured constants, those of Nb₂O₅, SrTa₂O₆, LaLuO₃ and a bismuth borate.", "electronic_dielectric_constant": 4.11, "static_dielectric_constant": 8.99, "mean_born_charges_e": {"N": -2.47, "O": -2.07, "Si": 3.29, "Sr": 2.59}}, "run_times": ["r²SCAN+rVV10 relaxation, perturbation theory with a field and Allen–Feldman sums in our DFT code (98 atoms): 340 s on 16 vCPUs (Intel Xeon)."]}